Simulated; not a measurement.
{"formula": "KRuF6", "space_group": "R-3m", "property": "effective masses", "method": {"name": "r²SCAN without spin–orbit coupling or phonons, as the bare bands' conductivity masses, averaged over each edge's carriers at 300 K", "program": "The DFT code and BoltzTraP2 26.3.1", "known_error": "We have no test on magnets or on bands as narrow as its electrons' and holes', whose masses depend strongly on the functional, and whose real carriers often hop as small polarons."}, "notes": ["A carrier's mass is the harmonic mean over directions.", "The distance to the next band is the least at one k-point, among the states within 0.1 eV of the edge.", "The moments are held in their order, which a real crystal may have lost at 300 K. Another order, even of nearly the same energy, can halve or double a heavy mass.", "Values are capped at 50 mₑ. A heavier mass is only rough, and the interpolation's noise can make it far too light.", "The remaining notes are on the crystal's structure and ground state.", "r²SCAN can choose the wrong magnetic order, or give one to a crystal that really has none."], "caution": "Some of these results are doubtful; see the notes after them.", "structure": {"cell": {"a": 7.52, "c": 7.303}, "sites": [["K", "3a", 0, 0, 0], ["Ru", "3b", 0, 0, 0.5], ["F", "18h", 0.1155, 0.8845, 0.6515]], "relaxed_in": "r²SCAN", "starting_structure": "a calculated one from the Materials Project"}, "values": {"electron_mass_mₑ": "over 50", "electron_masses_by_direction_mₑ": {"in the ab plane": "over 50", "along c": "over 50"}, "electron_density_of_states_mass_mₑ": "over 50", "distance_to_the_next_conduction_band_of_its_spin_eV": 0.0, "hole_mass_mₑ": "over 50", "hole_masses_by_direction_mₑ": {"in the ab plane": "over 50", "along c": "over 50"}, "hole_density_of_states_mass_mₑ": 49, "effective_density_of_valence_states_at_300_K_per_cm3": 8.7e+21, "distance_to_the_next_valence_band_of_its_spin_eV": 0.0}, "ground_state": {"method": "r²SCAN", "program": "dft", "energy_above_hull_meV_per_atom": 0, "magnetic_order": "antiferromagnetic"}, "notes_on_the_results": {"notes": ["Electrons: 310 mₑ in the ab plane and 220 along c, with a harmonic mean of 270. Their density-of-states mass, with all bands and valleys, is 62 mₑ. At the edge's own wavevector, the next band of its spin lies 0.01 eV higher. Among the states within 0.1 eV of the edge, that vertical distance falls to zero.", "Holes: 84 mₑ in the ab plane and 140 along c, with a harmonic mean of 97. Their density-of-states mass, with all bands and valleys, is 49.4 mₑ. At the edge's own wavevector, the next band of its spin lies 0.07 eV lower. Among the states within 0.1 eV of the edge, that vertical distance falls to zero.", "The gap of these bands, 2.27 eV, is well under HSE06's, 3.91, so their edges may be other states than the real ones, or have other shapes.", "The magnetic cell is twice as large as the crystal's primitive cell. That folds the bands, so the next band can be the same one, brought from another wavevector.", "The remaining notes are on the crystal's structure and ground state.", "Without a U, the gap in r²SCAN of a compound with moments on an open d shell can be several times too narrow.", "The ground state leaves out spin–orbit coupling, which is strong on Ru, and can change or remove the moments, and with them the order and any gap."]}, "run_times": {"this_property": ["r²SCAN single point with band energies, 4 runs (16 atoms, 175 k-points, spin-polarised): from 6 s (bands at 32 k-points) to 32 s (bands at 320 k-points) on 16 vCPUs (AMD EPYC), summing to 75 s.", "BoltzTraP2, band interpolation and Boltzmann transport (16 atoms, 12 bands, 44 irreducible k-points): 7 s on 4 vCPUs (AMD EPYC).", "Together these used 20 vCPU-minutes."]}}